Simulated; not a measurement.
{"formula": "Sm5Ru2O12", "space_group": "C2/m", "property": "band gap", "method": {"name": "HSE06, without phonons or spin–orbit coupling", "program": "our DFT code", "known_error": "In our one test on a magnet of a 4d or 5d metal HSE06's gap was about 2 eV wider than the measured one, and in 44 magnetic insulators of 3d metals it missed by 0.7 eV on average."}, "notes": ["Whether the gap is direct is judged in the zone of the magnetic cell, which is twice as large as the crystal's primitive cell and folds its bands.", "Real 4f levels can lie within the gap, and absorb light below it.", "The remaining notes are on the crystal's structure and ground state.", "Sm is calculated as trivalent, with its 4f electrons held in the core, so their moment and levels are left out. Its PAW file is pslibrary's, regenerated with an added f projector that was set by agreement with VASP.", "Sm's empty 4f level may really lie below the conduction band, and narrow the gap.", "r²SCAN can choose the wrong magnetic order, or give one to a crystal that really has none."], "caution": "The crystal's structure or ground state is in some doubt; see the notes after the results.", "structure": {"cell": {"a": 12.57, "b": 5.892, "c": 7.503, "beta": 107.47}, "sites": [["Sm", "2a", 0, 0, 0], ["Sm", "4i", 0.3047, 0, 0.1418], ["Sm", "4i", 0.3094, 0, 0.6687], ["Ru", "4h", 0, 0.2355, 0.5], ["O", "4i", 0.0006, 0, 0.6879], ["O", "4i", 0.4997, 0, 0.3257], ["O", "8j", 0.1541, 0.2508, 0.0762], ["O", "8j", 0.1608, 0.2563, 0.5799]], "relaxed_in": "r²SCAN", "starting_structure": "a calculated one from the Open Quantum Materials Database"}, "values": {"band_gap_eV": 2.13, "gap_type": "direct", "least_direct_gap_eV": 2.13}, "ground_state": {"method": "r²SCAN", "program": "our DFT code", "energy_above_hull_meV_per_atom": 0, "band_gap_eV": 1.25, "magnetic_order_without_4f_moments": "antiferromagnetic"}, "notes_on_the_results": {"notes": ["The remaining notes are on the crystal's structure and ground state.", "The ground state leaves out spin–orbit coupling, which is strong on Ru, and can change or remove the moments, and with them the order and any gap."]}, "run_times": {"this_property": ["Our DFT code, HSE06 single point with band energies (38 atoms, 18 k-points, bands at 8 k-points, spin-polarised): 27 min on 32 vCPUs (Intel Xeon)."]}}